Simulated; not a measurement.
{"formula": "Ba2Sr3Zn2", "space_group": "Cmmm", "property": "optical response and colour of a metal", "method": {"name": "r²SCAN", "program": "dft", "known_error": "In our tests on 21 metals, its reflectance near 633 nm missed the measured one by 4 percentage points in the median, but by 19 to 28 in copper, TiN and AuAl₂, and in an earlier test by 38 in VN."}, "notes": ["The spectrum is that of independent particles, without local fields or spin–orbit coupling. The free electrons' damping isn't calculated, but taken as 0.1 eV. The transitions between bands are smeared by 0.1 eV, and their lifetimes, which would smooth peaks and dips, are left out.", "A reflectance is a flat surface's at normal incidence, and the colour is that of its mirror reflection in daylight. They and ε are means over polarisations. The film is free-standing and has that mean ε, and the sunlight is AM1.5G. The sphere is far smaller than the wavelength, and a value for a range is a mean over photon energy.", "Local fields would change ε most for light polarised perpendicular to its layers.", "The lowest plasmon is taken as the first energy at which ε₁ rises through zero with an ε₂ under 2, or under 5 if that zero is sharp. The strongest peak of energy loss can lie far higher. Over 8 eV ε₁ often grazes zero, so the plasmon can be many eV wide, and another zero could have counted. Its energy hasn't been tested against measurement."], "structure": {"cell": {"a": 4.064, "b": 36.649, "c": 4.025}, "sites": [["Ba", "4i", 0, 0.1942, 0], ["Sr", "2c", 0.5, 0, 0.5], ["Sr", "4i", 0, 0.0908, 0], ["Zn", "4j", 0, 0.3606, 0.5]], "relaxed_in": "r²SCAN", "starting_structure": "a calculated one from the Alexandria database"}, "values": {"unscreened_plasma_energy_of_free_electrons_eV": 2.9, "least_unscreened_plasma_energy_over_polarisations_eV": 2.15, "polarisation_of_plasmon_and_onset": "along a", "lowest_plasmon_eV": 8.17, "interband_onset_eV": null, "reflectance_percent": {"450 nm": 45, "550 nm": 56, "633 nm": 61, "650 nm": 63}, "permittivity_at_633_nm": {"ε1": -6.7, "ε2": 7.7}, "interband_ε2": {"0.5 eV": 45, "0.75 eV": 31, "1 eV": 24, "1.25 eV": 18, "1.5 eV": 15, "2 eV": 7.3, "3 eV": 4.4, "5 eV": 2.4}, "plasmonic_quality_−ε1/ε2_at_633_nm": 0.87, "colour_CIELAB": {"L*": 80, "a*": 0, "b*": 10, "C*": 10}, "sunlight_absorbed_by_an_opaque_piece_percent": 39, "daylight_through_a_10_nm_film_percent": 51, "width_of_hyperbolic_range_eV": 0.0, "absorption_of_a_small_sphere_in_water_um2_per_um3": {"400 to 700 nm": 46, "700 to 1350 nm": 8.0}, "mean_interband_ε2_from_800_to_2500_nm": 25}, "ground_state": {"method": "r²SCAN", "program": "dft", "energy_above_hull_meV_per_atom": 25, "magnetic_order": "none"}, "notes_on_the_results": {"notes": ["The free electrons' plasma energy is 2.90 eV (3.2 along a, 2.1 along b and 3.2 along c). The plasmon is given for light polarised along a, where the crystal conducts best. With the transitions between bands, the lowest plasmon lies at 8.17 eV, where that polarisation's ε₁ rises through zero and ε₂, with the free electrons' part, is 0.52.", "For light polarised along a, the ε₂ of the transitions between bands is already over 1 at 0.3 eV, the lowest energy that is looked at, so no onset is given. A clear window, in which it stays under 1 just above the plasmon, is looked for only where the plasmon lies under 5 eV.", "At 633 nm, by axis, ε is −7.7 + 9.0i along a, −4.5 + 6.8i along b and −7.8 + 7.3i along c. Depending on the polarisation, it reflects 63% along a, 54% along b and 66% along c, a contrast of 12 points.", "The absorption of a small sphere of it in water has no strong, clear peak between 0.5 and 5 eV, but rises to 112 μm² per μm³ by 5 eV. The sphere's plasmon needs ε₁ near −3.5 and a small ε₂.", "From 4.06 eV to 4.45 eV, ε₁ is negative for one polarisation and positive for another. But to count as hyperbolic it has to be larger in size than ε₂ in both, and no such range is 0.05 eV wide. Within that stretch it comes nearest at 4.40 eV, where ε is −1.2 + 2.7i along a, 0.17 + 3.8i along b and −1.4 + 2.7i along c."]}, "run_times": {"this_property": ["r²SCAN single point with independent-particle optics (7 atoms, 216 k-points, 108-point k-mesh for the optics, 142 bands, k·p interpolation between the k-points): 1.9 min on 4 vCPUs (AMD EPYC)."]}}